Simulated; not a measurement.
{"formula": "Ti3Pt", "space_group": "Pm-3n", "property": "core-level shift in X-ray photoemission", "of": {"line": "Ti 2p", "reference": "titanium, in space group 194"}, "method": {"name": "r²SCAN without spin–orbit coupling, with a core electron lifted to the Fermi level on one atom in a supercell of 32 atoms, and the valence electrons relaxed (ΔSCF), with collinear spins in the supercells of both the crystal and the reference. Our own script subtracts the reference crystal's result", "program": "VASP 6.6.1", "known_error": "Our only tests on magnets were ten lines of Fe, Co, Ni, NiO, Co₃Sn₂S₂, CuBi₂O₄ and VN (to which r²SCAN gives moments), of which divalent Cu's lay 1.5 eV below the measured one, and the others from 0.7 below to 0.4 above, while in ionic oxides without moments most lines were about 1 eV too high. Those tests allowed no spin in the references, or in crystals without moments."}, "notes": ["A positive shift is a higher binding energy than the reference's. The initial-state part is from the level's depth in the ground state, and the screening part is positive where the hole is screened less well than in the reference. Satellites, vibrations and surfaces are left out.", "The reference was calculated at its measured structure."], "caution": "The crystal's structure or ground state is in some doubt; see the notes after the results.", "values": {"binding_energy_from_the_fermi_level_eV": 453.68, "binding_energy_shift_eV": -0.12, "initial_state_part_eV": -0.29, "screening_part_eV": 0.17, "counted_from": "the Fermi level", "reference_counted_from": "the Fermi level"}, "structure": {"cell": {"a": 5.034}, "sites": [["Ti", "6c", 0.25, 0, 0.5], ["Pt", "2a", 0, 0, 0]], "relaxed_in": "r²SCAN", "starting_structure": "a measured one from the Crystallography Open Database"}, "ground_state": {"method": "r²SCAN", "program": "our DFT code", "energy_above_hull_meV_per_atom": 0, "magnetic_order": "ferrimagnetic", "kind_of_order_is_decided_in_this_method": false}, "notes_on_the_results": {"notes": ["The spins were started in the crystal's ferrimagnetic order. The calculated moment on Ti, if it is real, would split the line into a multiplet. That is left out, since the level is averaged over both spins, so a spectrum's tallest peak may lie elsewhere. The hole changes its atom's valence moment from 0.4 to 1.7 μB. A real line then has satellites, and this is the energy of its best screened part. With the hole, the moments of other atoms changed markedly, which they may have no time to do in photoemission, so the energy may be too low.", "In the reference, the hole changes its atom's moment from 0.0 to 2.2 μB, which is part of the screening there.", "The level's depth is from the crystal's own cell, and the screening part from two runs of the supercell with the same settings, with the hole and without. There the hole's atom is a species of its own, and the others may have softer PAW files. In the reference, the hole's atom was started with 2 μB, which lasts only with the hole, and the energy with the hole was minimised directly, since mixing can lose that moment. A first run of the crystal's hole, continued from the ground state, left its atom with under 1 μB, so a second was made in the same way as the reference's. That one is 0.04 eV lower, and is the one taken. The times include both. Other atoms' moments differ from the ground state's by up to 0.7 μB in the new state, and the ground state wasn't tried from those, so part of the fall may not be the hole's own doing. A moment can lower a hole's energy by tenths of an eV, so this shift shouldn't be set beside one that was calculated without spin. No other start or filling of the orbitals was tried. With the hole, the reference's other atoms take moments of up to 0.4 μB, so its energy may depend somewhat on the supercell's size.", "The remaining notes are on the crystal's structure and ground state.", "The magnetic order is undecided, since the lowest states are too close to rank with confidence. DFT often gives a metal weak moments that the real one lacks, so this one's may not be real."]}, "run_times": {"this_property": ["VASP, r²SCAN ground state with its core levels, 2 runs: 37 s (2 atoms, 6,776 k-points) and 2.6 min (8 atoms, 686 k-points, spin-polarised) on 16 vCPUs.", "VASP, r²SCAN ΔSCF core-level binding energy from a ground state and a core-hole run, 3 runs (4×4×4 k-mesh, spin-polarised): from 24 min to 69 min (both of those: 32 atoms) on 16 vCPUs (AMD EPYC), summing to 2.3 h.", "Together these used 38 vCPU-hours.", "Its runs, timed or not, include those on its reference."]}}